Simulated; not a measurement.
{"step": "Ru(acac)2(CO)2* + O* → Ru(CH3C(O)CHC(CH2)O)(acac)(CO)2* + OH*", "abbreviations": {"acac": "acetylacetonate, C5H7O2"}, "face": "Ru(10-15)", "about": "Part of a network of reactions for the thermal atomic layer deposition of Ru on itself. The slab was cut from the crystal at rev-vdW-DF2's lattice (a = 2.711, c = 4.276 Å), and is 7.2 Å thick, with its lowest 50% of atoms held. It has narrow (0001) terraces, between steps of both close-packed sorts. In rev-vdW-DF2's tests of this slab with Cl, CO and an adatom, a finer k-mesh than the energies' moved an energy of adsorption by up to 0.01 eV (0.6%), a wider cell (where the site was the same) by 0.01 eV (0.6%), and more held layers by 0.13 eV (7.0%), where the percentages are of those energies' mean size.", "method": "Plane-wave PAW DFT in our DFT code. rev-vdW-DF2 made the structures and vibrations, from starts that learned potentials proposed, and r²SCAN+rVV10, optB88-vdW and RPBE are single points on those structures. optB88-vdW is close kin to rev-vdW-DF2, so their agreement shows little, and RPBE has no dispersion, so it binds large fragments too weakly. A star marks what is adsorbed. Each fragment is alone in its cell on a clean face, where a film that grows is crowded and rough. Energies are electronic, with no zero-point energy unless they say so. The slab is Ru100, with its lowest 50 atoms held, in a cell of 1.69 nm² by 27.5 Å, with a dipole correction. Its k-mesh is 2×2 shifted for structures and 2×2 shifted for energies, which are extrapolated from a Gaussian smearing of 0.2 eV. Each energy had a search for lower electronic states. rev-vdW-DF2's also tested for a magnet, and the other methods have spin only where it found one. Wavenumbers are with the slab held still, so by the reduced mass the stretch of a bond to one of its atoms is too low, by up to about half where that atom is much the lighter. Reactants and products are each at their lowest found, and apart, from runs that aren't among those timed here. For a metal complex that any cycle doses, a whole silane, H2, O2, O3 and N2O, that is only among the forms in which it lands from the gas. Atoms count as bonded within 1.22 times the sum of their covalent radii plus 0.1 Å, and hollows of different stacking aren't told apart.", "search": "The learned potential PET-MAD began 18 scans and 40 guesses with the bonds half made, and refined the lowest, which it also tried at 24 other places. Another learned potential climbed from 32 copies of the lowest tops. A second search began from a low pose of Ru(acac)2(CO)2* that DFT had relaxed. DFT tried 3 of the lowest paths, and a lower one may exist. Moves between sites and conformers are taken to be faster than the step. One calculator jumped between all these structures, which is the likely cause of any warning on its trajectory's energy.", "known_errors": ["Against 15 barriers of small molecules on Ru, Rh, Ir and NiAl, derived from measurements (three are those of functionals that match molecular beams, one of them RPBE), the mean absolute error was 0.41 eV (46% of the mean size) in rev-vdW-DF2, 0.50 (55%) in r²SCAN+rVV10, 0.35 (39%) in optB88-vdW and 0.16 (18%) in RPBE. On average rev-vdW-DF2 put the 7 from the gas 0.56 eV (77%) too low, the 5 splittings on the surface 0.29 eV (31%) too low and the 3 recombinations 0.28 eV (22%) too high. In rev-vdW-DF2, 29 differences between them of over 0.2 eV (0.87 on average) were 58% off, and 86% had the right sign. So rev-vdW-DF2 missed our pass mark (0.2 eV and 25%, with differences under 50% off and 85% right in sign). RPBE met it. Trends between faces are barely tested. No measured case had a halogen, a precursor or a large ligand, or was on Mo or a silicide.", "In all 26 whole reactions that were checked against tabulated enthalpies (of metal halides, carbonyls and RuO₄), all four methods put the way from the gaseous precursor to the film too far uphill, by a mean 1.6 to 1.9 eV a molecule (47% to 57% of the mean size). Their spread doesn't show this error, and how it's shared among the steps is unknown.", "A random 162 steps were searched again on PET-MAD alone, about three times as hard and from another seed. In rev-vdW-DF2 its top was over 0.1 eV lower (about 14% of a typical barrier) in 24, and that much higher in 11. Only 10 of the lower ones were converged saddles that lead to the products, and those were at most 0.5 eV lower.", "As a test of the program alone, VASP made r²SCAN+rVV10 single points on the same structures for 1099 steps of smaller fragments without spin. Its barriers differed from our DFT code's by a mean 0.004 eV (0.6% of their mean size), and by at most 0.03."], "outcome": "The top is a saddle that was converged on DFT's forces, with a negative curvature along its mode. DFT relaxations from its two sides gave the structures before and after it. Those could stop at 0.05 eV/Å, so either may be a shelf and no true minimum.", "reaction_energy_eV": {"rev-vdW-DF2": -1.55, "r²SCAN+rVV10": -1.84, "optB88-vdW": -1.36, "RPBE": -0.48, "range": "1.36 eV, 104% of their mean size (0.48 eV without RPBE)", "signs": "agree"}, "in_rev-vdW-DF2": {"apart": {"Ru(acac)2(CO)2*": "Ru to 2 Ru; C to 1 Ru (×3); O to 1 Ru (×3); C to 3 Ru", "O*": "O to 2 Ru", "Ru(CH3C(O)CHC(CH2)O)(acac)(CO)2*": "Ru to 4 Ru; C to 1 Ru (×5); O to 1 Ru (×5); C to 2 Ru (×2); H to 1 Ru", "OH*": "O to 2 Ru"}, "along_the_path": {"before": {"eV_against_the_top_on_the_structures_mesh": -1.11, "parting_C11–H14_Å": 1.1, "forming_H14–O34_Å": 3.52, "bonded": "Ru to 1 Ru; C to 1 Ru (×5); O to 1 Ru (×4); C to 2 Ru; O to 3 Ru"}, "top": {"eV_against_the_top_on_the_structures_mesh": 0.0, "parting_C11–H14_Å": 1.41, "forming_H14–O34_Å": 1.34, "bonded": "Ru to 1 Ru; C to 2 Ru (×2); O to 1 Ru (×4); C to 1 Ru (×4); O to 2 Ru"}, "after": {"eV_against_the_top_on_the_structures_mesh": -1.64, "parting_C11–H14_Å": 4.96, "forming_H14–O34_Å": 0.98, "bonded": "Ru to 1 Ru; C to 1 Ru (×5); O to 1 Ru (×4); C to 2 Ru; O to 2 Ru"}}, "at_the_top": {"bonds_to_the_slab_Å": {"Ru1–Ru(s)": [3.07], "C6–Ru(s)": [2.5, 2.53], "O7–Ru(s)": [2.1], "C8–Ru(s)": [2.18], "C11–Ru(s)": [2.41], "O15–Ru(s)": [2.06], "C22–Ru(s)": [2.2], "C24–Ru(s)": [2.14], "O29–Ru(s)": [2.11], "C30–Ru(s)": [2.02, 2.49], "O31–Ru(s)": [2.1], "O34–Ru(s)": [2.03, 2.1]}, "own_bonds_Å": {"C2–C6": 1.5, "Ru1–O7": 2.23, "C6–O7": 1.35, "C6–C8": 1.43, "C8–C10": 1.44, "C10–C11": 1.47, "Ru1–O15": 2.29, "C10–O15": 1.34, "C16–C20": 1.51, "Ru1–O21": 2.31, "C20–O21": 1.26, "C20–C22": 1.46, "C22–C24": 1.49, "C24–C25": 1.51, "Ru1–O29": 2.12, "C24–O29": 1.37, "Ru1–C30": 1.94, "C30–O31": 1.26, "Ru1–C32": 1.82, "C32–O33": 1.16}, "bader_charge_e": -2.19, "bader_charges_e": {"Ru1": 1.12, "C2": 0.04, "C6": 0.51, "O7": -1.05, "C8": -0.13, "C10": 0.58, "C11": -0.26, "O15": -1.09, "C16": 0.0, "C20": 0.84, "O21": -1.11, "C22": -0.18, "C24": 0.45, "C25": 0.03, "O29": -1.02, "C30": 0.49, "O31": -1.08, "C32": 0.97, "O33": -1.1, "O34": -0.95}, "work_function_eV": {"clean": 4.87, "with_it": 4.56}, "d_band_centre_of_the_bonded_atoms_when_clean_eV": -1.42, "largest_move_of_a_slab_atom_Å": 0.13, "wavenumbers_cm-1": "1558i 54 62 67 78 87 92 99 110 127 135 140 149 159 171 179 184 186 191 208 216 226 252 262 268 276 338 347 351 363 375 393 402 416 427 442 452 473 486 492 515 520 524 530 536 544 603 607 631 656 657 774 792 840 853 864 875 895 950 956 976 992 993 998 1001 1110 1112 1141 1168 1208 1224 1263 1272 1315 1325 1330 1341 1348 1354 1386 1407 1410 1414 1417 1421 1424 1441 1509 1964 2896 2904 2919 2935 2965 2981 2985 2996 3002 3022 3036 3043 3050"}}, "notes": ["Whatever has over nine atoms other than H is in a wider cell than the rest. Each energy is taken against its own cell's clean slab."], "run_times": ["a search for a fragment's poses with the learned potential PET-MAD (133 atoms): 3,093 s on 16 vCPUs (AMD EPYC).", "a search for a step's saddles with the learned potential PET-MAD, 2 runs (134 atoms): 982 to 2,207 s each on 16 vCPUs (AMD EPYC).", "rev-vdW-DF2 search for a saddle and its ends in our DFT code, with the learned potential PET-MAD choosing the steps, 3 runs (134 atoms): 2,355 to 5,374 s each on 16 vCPUs (AMD EPYC, Intel Xeon).", "rev-vdW-DF2 relaxation of a slab in our DFT code (100 atoms): 60 s on 16 vCPUs (AMD EPYC).", "rev-vdW-DF2 single point on a slab in our DFT code, with a search for lower electronic states, 3 runs (100 to 134 atoms): 54 to 1,247 s each on 16 vCPUs (AMD EPYC).", "r²SCAN+rVV10 single point on a slab in our DFT code, with a search for lower electronic states, 2 runs (100 to 134 atoms): 431 to 1,042 s each on 16 vCPUs (AMD EPYC, Intel Xeon).", "optB88-vdW single point on a slab in our DFT code, with a search for lower electronic states, 2 runs (100 to 134 atoms): 97 to 112 s each on 16 vCPUs (AMD EPYC).", "RPBE single point on a slab in our DFT code, with a search for lower electronic states, 2 runs (100 to 134 atoms): 74 to 89 s each on 16 vCPUs (AMD EPYC, Intel Xeon).", "searches for saddles and their ends with a learned potential, and not DFT (134 atoms): 17 s on one shared H100.", "rev-vdW-DF2 force constants of an adsorbate by finite differences in our DFT code, 6 runs (134 atoms): 1,277 to 3,880 s each on 16 vCPUs (AMD EPYC, Intel Xeon)."]}